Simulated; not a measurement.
{"formula": "BaLaNi2As2", "space_group": "P-3m1", "property": "Bader charges", "method": {"name": "r²SCAN, with Bader's analysis of the density", "program": "our DFT code", "known_error": "In our tests on over 100 crystals, our DFT code's and VASP's mean charges of an element differed by 0.01 e in the median, and by about 0.3 e at most, in perchlorates, where our DFT code's match a calculation with all the electrons."}, "notes": ["A Bader charge is not an oxidation state: in a salt it's usually smaller, and in an alloy it also counts how the atoms share the space.", "Our own script averages the atoms' charges, and gives any maximum of the density on a bond between two like atoms of a non-metal or metalloid to those atoms.", "Electrons between the atoms, as in an electride, count as an atom's unless the density has a maximum there."], "values": {"mean_charges_e": {"Ba": 1.25, "La": 1.58, "Ni": -0.3, "As": -1.12}, "mean_basin_volumes_Å3": {"Ba": 26.6, "La": 21.4, "Ni": 17.2, "As": 25.5}}, "structure": {"cell": {"a": 4.148, "c": 8.948}, "sites": [["Ba", "1a", 0, 0, 0], ["La", "1b", 0, 0, 0.5], ["Ni", "2d", "1/3", "2/3", 0.2726], ["As", "2d", "1/3", "2/3", 0.7322]], "relaxed_in": "r²SCAN", "starting_structure": "a calculated one from the Alexandria database"}, "ground_state": {"method": "r²SCAN", "program": "our DFT code", "energy_above_hull_meV_per_atom": 44, "magnetic_order": "none"}, "run_times": {"this_property": ["Our DFT code, r²SCAN single point with Bader charges (6 atoms, 882 k-points): 24 s on 4 vCPUs (AMD EPYC)."]}}